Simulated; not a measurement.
{"formula": "Mg3Sb2", "space_group": "P-3m1", "property": "relaxed structure and ground state", "method": {"name": "PBEsol", "program": "dft", "in_general": "The crystal is relaxed with density functional theory in a plane-wave PAW code, using PBEsol, a GGA functional, with spin. DFT starts from a learned potential's guess (PET-MAD or PET-OMat) where that lies near the starting structure, and from the starting structure too where the guess goes far. A few collinear magnetic orders are tried wherever a moment survives, and the relaxation keeps the starting symmetry unless such an order lowers it. All this is at 0 K, for perfectly ordered crystals, without zero-point energy, spin–orbit coupling, a Hubbard U or long-range dispersion forces."}, "structure": {"cell": {"a": 4.552, "c": 7.177}, "sites": [["Mg", "1a", 0, 0, 0], ["Mg", "2d", "1/3", "2/3", 0.3674], ["Sb", "2d", "1/3", "2/3", 0.7758]], "relaxed_in": "PBEsol", "starting_structure": "a measured one from the Crystallography Open Database", "before_relaxation": {"space_group": "P-3m1", "cell": {"a": 4.573, "c": 7.229}, "sites": [["Mg", "1a", 0, 0, 0], ["Mg", "2d", "1/3", "2/3", 0.37], ["Sb", "2d", "1/3", "2/3", 0.765]]}}, "values": {"volume_Å3_per_atom": 25.75, "density_g_per_cm3": 4.08, "formation_energy_eV_per_atom": -0.382, "band_gap_eV": 0.11, "least_direct_gap_eV": 1.09, "magnetic_order": "none"}, "measured": ["Measured at an unlisted temperature: a = 4.573 Å and c = 7.229 Å (Zeitschrift für Physikalische Chemie, Abteilung B: Chemie der Elementarprozesse, Aufbau der Materie 21, 138, 1933; COD 1539534). Cells that old were often given in kX units, and so may be 0.2% too short. The relaxed volume is 1.6% smaller. In the measured cell, the relaxed fractional coordinates put every atom within 0.08 Å of its measured place."], "notes_on_the_results": {"notes": ["Relaxed Mg₃Sb₂: space group P-3m1, 5 atoms in the primitive cell, 25.75 Å³ per atom, 4.08 g/cm³", "Neighbours: Mg1 has 6 Sb at 3.08 Å [octahedron, angles 85 to 95°]. Mg2 has 4 Sb (3 at 2.82 and 1 at 2.93 Å) and 3 Mg at 3.25 Å. Sb has 7 Mg (3 at 2.82, 1 at 2.93 and 3 at 3.08 Å).", "Formation energy: −0.382 eV per atom, from hcp Mg (space group P6_3/mmc) and rhombohedral Sb (space group R-3m).", "Magnetism: no moments survive from a start with parallel spins.", "Band gap (PBEsol): 0.11 eV, indirect, from Γ to a point near k = (0.42, 0, 0.34). The least direct gap is 1.09 eV, at Γ. Here k is in the reciprocal axes of the conventional cell."]}, "run_times": {"this_calculation": ["PBEsol single point, 4 runs (5 atoms): from 2 s (384 k-points) to 5 s (100 k-points, spin-polarised) on 4 vCPUs, summing to 11 s.", "PBEsol relaxation (5 atoms, 196 k-points, 4 steps): 9 s on 4 vCPUs (Intel Xeon).", "PBEsol single point with band energies, 3 runs (5 atoms, 240 k-points): from 2 s (bands at 24 k-points) to 9 s (bands at 140 k-points) on 4 vCPUs, summing to 13 s.", "Together these used 2.2 vCPU-minutes."]}}